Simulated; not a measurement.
{"formula": "Mg2SbN3", "space_group": "Cmc2_1", "property": "point defect", "of": {"defect": "Si on Sb's site"}, "method": {"name": "r²SCAN supercell at one k-point, searched from several starting structures in PBEsol, corrected for its size, and set against HSE06's band edges", "program": "VASP 6.6.1, with our DFT code for the band edges and the permittivity, and pydefect 0.10.1 for the correction", "known_error": "Twenty-four acceptors' levels were 0.26 eV from measured ones on average, and mostly too deep, and localised holes were up to 0.8 eV too deep; formation energies were 0.5 eV off for Schottky and Frenkel pairs, nearly all in halides, and a like calculation of neutral oxygen vacancies was 0.8 eV off."}, "notes": ["Charges from +3 to −1 were calculated, in a supercell of 72 atoms whose images lie 10.3 Å apart. There, at one mean-value k-point, away from Γ, VASP relaxed 17 defect structures with PBEsol, and then, with r²SCAN, the best at each charge that the defect held. A relaxation stops, often at its first step in the second functional, once it is predicted to gain under 4 meV more in the first or 8 meV in the second, and that gain is counted. One that runs out of steps may have up to 50 meV left. The size correction (after Kumagai and Oba) uses a static permittivity of 8.1 to 10.4 by axis.", "The remaining notes are on the crystal's structure and ground state.", "The gap in r²SCAN is typically 20 to 30% too narrow, by our tests."], "caution": "Some of these results are doubtful; see the notes after them.", "structure": {"cell": {"a": 10.257, "b": 5.897, "c": 5.357}, "sites": [["Mg", "8b", 0.1703, 0.1622, 0], ["Sb", "4a", 0, 0.3244, 0.4942], ["N", "4a", 0, 0.347, 0.8752], ["N", "8b", 0.1606, 0.1745, 0.3893]], "relaxed_in": "r²SCAN", "starting_structure": "a calculated one from the Materials Project"}, "values": {"host_band_gap_eV": 2.7, "stable_charges": null, "transition_levels": [{"charges": "+2/+1", "above_valence_band_eV": null, "below_conduction_band_eV": null}, {"charges": "+1/0", "above_valence_band_eV": null, "below_conduction_band_eV": null}, {"charges": "0/-1", "above_valence_band_eV": 1.27, "below_conduction_band_eV": 1.43, "kind": "hole localised at the defect"}], "formation_energy_with_fermi_level_at_valence_band_top_eV": {"+3": 1.68, "+2": 1.42, "+1": null, "0": 1.7, "-1": 2.97}, "formation_energy_with_fermi_level_in_mid_gap_eV": 1.62, "growth_for_these_energies": {"chemical_potentials_from_elements_at_0_K_eV": {"Si": -3.85, "Sb": 0.0}, "in_equilibrium_with": ["elemental Sb", "solid Mg₃N₂ from the Materials Project", "solid MgSiN₂ from the Materials Project"]}, "unpaired_electrons": {"+2": 1, "+1": 0, "0": 1, "-1": 0}, "capture_of_a_carrier": {"charge_before": 0, "captures": "electron", "zero_phonon_line_eV": 1.43, "relaxation_energy_eV": 0.56, "mean_phonon_energy_meV": 68, "huang_rhys_factor": 8.1, "classical_barrier_to_nonradiative_capture_eV": 0.35, "emission_peak_if_radiative_eV": 0.88, "emission_width_at_300_K_eV": 0.49}}, "ground_state": {"method": "r²SCAN", "program": "our DFT code", "energy_above_hull_meV_per_atom": 0, "magnetic_order": "none"}, "notes_on_the_results": {"notes": ["Aligned by the mean electrostatic potential, HSE06's valence-band top lies 0.56 eV below r²SCAN's, and its conduction-band bottom 0.16 eV above r²SCAN's, whose gap is 1.99 eV with the supercell's settings. These values leave out spin–orbit coupling, which hardly changes the ground state's gap. Unless it is said below, a deep level stays put while those edges move, so its depth changes by that edge's shift.", "The charges' crossing (+2/−1) lies 0.52 eV above the valence-band top. At the level (0/−1) the hole is localised on a pair of N that were 2.94 Å apart. Its energy is taken from the orbital that it empties, in the distorted cell with that orbital filled, since r²SCAN would spread it out, and moves with the valence-band top from r²SCAN to HSE06.", "At a charge of −1, it has 4 N at 1.74 to 1.85 Å, where Sb had 4 N at 1.95 to 2.05 Å. At a charge of +2, with one unpaired electron and 86% of the atoms' spin on two N, it has 4 N at 1.71 to 1.76 Å, where Sb had 4 N at 1.95 to 2.05 Å, and lies 0.4 Å off the site, and 2 N atoms have moved 0.9 Å off their sites, and two N have formed a bond of 1.48 Å. At a charge of 0 the defect has the localised hole. It is shared by two N, which close from 2.94 to 2.79 Å and hold 38% of its orbital each.", "By these energies the crystal can't form from N₂ at 1000 K and 1 bar (−1.03 eV for N), so the growth that needs the least of that gas is taken, whether or not it is the best.", "At a charge of 0 the defect can capture an electron from the conduction-band bottom, which frees 1.43 eV. The atoms then move, by 1.1 amu^½ Å in mass-weighted distance, and give 0.56 eV to phonons, so the emission peaks at 0.88 eV. Of that relaxation, 0.17 eV is the correction for the cell's size, mostly for the ions' polarisation beyond it. The motion and its forces are only those within the cell. By the forces that set off that motion, the phonons' mean energy is 68 meV, and so the Huang–Rhys factor is 8.1. That makes the band 0.46 eV wide at half its height in the cold, and 0.49 eV at 300 K. The two states' parabolas cross 0.35 eV up, which is the classical barrier to capture without light. Any error in HSE06's gap passes into these energies. Stiff modes rule the phonons' mean energy, so the Huang–Rhys factor is a lower bound. In our tests in GaN, this method's emission peaks were 0.15 to 0.9 eV too low.", "The closed shell at a charge of +1 came out unstable beside a stable open one, from whose structure it wasn't started. So a lower form or spin of it may have been missed, and its energy and levels aren't settled.", "These numbers aren't settled, and are only for information. The charges that came out stable are +2, 0 and −1. With the Fermi level at the valence-band top, the formation energy came out at 1.95 eV at a charge of +1. Counted from the valence-band top, the runs put the level (+2/0) at 0.14 eV.", "At a charge of +3, where it isn't stable, the last carriers may be the band's own, which only so small a cell holds near the defect. The size correction reaches 1.5 eV, so the energy at a charge of +3 is less sure. Its structure at a charge of +1 isn't described here, and may differ by bonds that are broken or made. Only the nearest neighbours are listed, so longer bonds may be left out. HSE06 often makes so wide a gap too narrow, by a few tenths of an eV or, in the widest, by over 2 eV, so levels may lie further from one edge or both than is given, and one just inside the true gap may be missed. The edges' error also passes into the formation energies of charged states, and of those with a shallow or localised carrier.", "The remaining notes are on the crystal's structure and ground state.", "An estimate puts this formula's other structure higher. It rests on a stored DFT result in our DFT code's r²SCAN+rVV10, shifted by a fit to the scale of our DFT code's r²SCAN. Only the shift depends on a structure that a learned potential relaxed."]}, "run_times": {"this_property": ["Our DFT code, r²SCAN single point (12 atoms, 72 k-points): 8 s on 4 vCPUs (AMD EPYC).", "Our DFT code, HSE06 single point with band energies (12 atoms, 64 k-points, bands at 2 k-points): 38 s on 16 vCPUs (AMD EPYC).", "Our DFT code, r²SCAN single point with band energies (12 atoms, 150 k-points, bands at 4 k-points): 11 s on 4 vCPUs (AMD EPYC).", "Our DFT code, r²SCAN DFPT Γ-point phonons, permittivity and Born charges with their ground state (12 atoms, 96 k-points, further k-points of its own for the field's response): 3.0 min on 4 vCPUs (Intel Xeon Platinum 8488C).", "pydefect, finite-size charge corrections, 24 runs: 2 to 3 s each on 4 vCPUs (AMD EPYC), summing to 55 s.", "Its runs, timed or not, include those on the perfect crystal, and any on an element, but not those behind its hull of competing phases."]}}